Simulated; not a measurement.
{"formula": "TaFe3B2", "space_group": "P6/mmm", "property": "optical response and colour of a metal", "method": {"name": "r²SCAN", "program": "dft", "known_error": "In our tests on 21 metals, its reflectance near 633 nm missed the measured one by 4 percentage points in the median, but by 19 to 28 in copper, TiN and AuAl₂, and in an earlier test by 38 in VN."}, "notes": ["The spectrum is that of independent particles, without local fields or spin–orbit coupling. The free electrons' damping isn't calculated, but taken as 0.1 eV. The transitions between bands are smeared by 0.1 eV, and their lifetimes, which would smooth peaks and dips, are left out.", "A reflectance is a flat surface's at normal incidence, and the colour is that of its mirror reflection in daylight. They and ε are means over polarisations. The film is free-standing and has that mean ε, and the sunlight is AM1.5G. The sphere is far smaller than the wavelength, and a value for a range is a mean over photon energy.", "These are the figures of the magnetic order that is given, and can change much with that order. The plasma energy and colour can be far off if the moments are false.", "The lowest plasmon is taken as the first energy at which ε₁ rises through zero with an ε₂ under 2, or under 5 if that zero is sharp. The strongest peak of energy loss can lie far higher. Over 8 eV ε₁ often grazes zero, so the plasmon can be many eV wide, and another zero could have counted. Its energy hasn't been tested against measurement.", "The remaining notes are on the crystal's structure and ground state.", "r²SCAN puts the magnetic metals Cr, Fe and Co too low in energy beside many of their compounds, so one that has been made can seem unstable, most of all where that element is among its competing phases.", "r²SCAN can give a metal moments that are too large, or that the real one lacks, and can choose the wrong order."], "caution": "The crystal's structure or ground state is in some doubt; see the notes after the results.", "values": {"unscreened_plasma_energy_of_free_electrons_eV": 3.15, "least_unscreened_plasma_energy_over_polarisations_eV": 2.93, "polarisation_of_plasmon_and_onset": "along c", "lowest_plasmon_eV": 8.45, "interband_onset_eV": null, "reflectance_percent": {"450 nm": 53, "550 nm": 52, "633 nm": 53, "650 nm": 55}, "permittivity_at_633_nm": {"ε1": -0.09, "ε2": 19}, "interband_ε2": {"0.5 eV": 79, "0.75 eV": 83, "1 eV": 57, "1.25 eV": 43, "1.5 eV": 31, "2 eV": 19, "3 eV": 17, "5 eV": 9.5}, "plasmonic_quality_−ε1/ε2_at_633_nm": 0.0, "colour_CIELAB": {"L*": 77, "a*": 0, "b*": -1, "C*": 1}, "sunlight_absorbed_by_an_opaque_piece_percent": 39, "daylight_through_a_10_nm_film_percent": 22, "width_of_hyperbolic_range_eV": 0.0, "absorption_of_a_small_sphere_in_water_um2_per_um3": {"400 to 700 nm": 13, "700 to 1350 nm": 4.2}, "mean_interband_ε2_from_800_to_2500_nm": 58}, "structure": {"cell": {"a": 4.696, "c": 3.209}, "sites": [["Ta", "1a", 0, 0, 0], ["Fe", "3g", 0.5, 0, 0.5], ["B", "2c", "1/3", "2/3", 0]], "relaxed_in": "r²SCAN", "starting_structure": "a calculated one from the Alexandria database"}, "ground_state": {"method": "r²SCAN", "program": "dft", "energy_above_hull_meV_per_atom": 248, "magnetic_order": "antiferromagnetic", "kind_of_order_is_decided_in_this_method": false}, "notes_on_the_results": {"notes": ["The free electrons' plasma energy is 3.15 eV (2.9 across c and 3.6 along c). The plasmon is given for light polarised along c, where the crystal conducts best. That polarisation's ε₁ first rises through zero at 0.34 eV, but with an ε₂ of 112 that is too damped to count as a plasmon. The lowest zero that is sharp, or has little loss, is the plasmon at 8.45 eV.", "Up to 8 eV, the mean ε₂ of the transitions between bands has a local peak of 8.5 at 7.4 eV. For light polarised along c, the ε₂ of the transitions between bands is already over 1 at 0.3 eV, the lowest energy that is looked at, so no onset is given. A clear window, in which it stays under 1 just above the plasmon, is looked for only where the plasmon lies under 5 eV.", "At 633 nm, by axis, ε is 1.7 + 18i across c and −3.8 + 19i along c. Depending on the polarisation, it reflects 51% across c and 57% along c, a contrast of 6 points.", "The absorption of a small sphere of it in water has no strong, clear peak between 0.5 and 5 eV, but rises to 51 μm² per μm³ by 5 eV. The sphere's plasmon needs ε₁ near −3.5 and a small ε₂.", "From 5.54 eV to 7.35 eV, ε₁ is negative for one polarisation and positive for another, and that is the widest of several such stretches. But to count as hyperbolic it has to be larger in size than ε₂ in both, and no such range is 0.05 eV wide. Within that stretch it comes nearest at 7.11 eV, where ε is 1.3 + 8.0i across c and −0.87 + 5.0i along c.", "The remaining notes are on the crystal's structure and ground state.", "The crystal's relaxation moved far from the starting structure.", "The magnetic order is undecided, since the lowest states are too close to rank with confidence."]}, "run_times": {"this_property": ["r²SCAN single point with independent-particle optics (12 atoms, 900 k-points, 151 bands, k·p interpolation between the k-points, spin-polarised): 32 s on 16 vCPUs (AMD EPYC)."]}}